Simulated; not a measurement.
{"series": "Guests making the same hops into vacancies of amorphous Pd₈₀Si₂₀, in which only the guest changes", "guest": "Sb", "host": "amorphous Pd₈₀Si₂₀", "what": "One Sb atom on a site of Pd, hopping into a vacancy of that site's element beside it. A real glass needn't diffuse by vacancies, which can close up, above all when it's warm.", "method": "Plane-wave PAW DFT in our DFT code, in neutral cells at the host's own lattice, with a Gaussian smearing of 0.1 eV and no vibrational terms. r²SCAN relaxed the atoms to about 0.025 eV/Å, and ran climbing-image elastic bands to 0.06, at the one k-point (¼, ¼, ¼) and without the program's default test that a top has only one unstable direction. Its energies are single points with a search for lower electronic states, on a shifted 2×2×2 mesh, with a smooth cutoff centred on 510 eV, and are extrapolated to no smearing. PBEsol and RPBE have the same structures, scaled to the host's volume in that functional, with no relaxation or search of their own, so a very low barrier can come out negative. They start from r²SCAN's state, or for a foreign guest from V to Ni afresh, with a moment on it.", "search": "The learned potential PET-MAD-S 1.6 tried 24 random vacancies, each with up to three of its nearest like atoms. 17 stayed open at both ends of a hop with a barrier, and each took its easiest such hop. r²SCAN ran 12 of them for the host's own atom, and these are among those that it confirmed. So they aren't a fair sample of all its sites, and probably favour that atom over a guest. A guest starts from that atom's band. The potential also relaxed three bowed paths for it, and r²SCAN ran the lowest that went another way, if that was about as low. Other neighbours' hops, and the vacancy's way back round the guest, weren't tried.", "definitions": "The substitution energy is that of exchanging a host atom for the guest, with both elements as reservoirs. It and the binding count from any lower state to which the host relaxed once its atom was put back (host_settled_by_eV). A vacancy's formation energy is against its own element too. The binding is positive where the guest makes the vacancy cheaper to form. The barrier is the path's top over its start. The activation over the host's own atom is the guest's barrier, less that atom's on the same hop and less the binding. An element's reference is its crystal, relaxed in each functional: rhombohedral Sb; face-centred cubic Pd (μB an atom: 0.4 in r²SCAN, 0.2 in PBEsol, 0.4 in RPBE, though the real metal is no magnet). A rate is (kT/h) exp(−barrier/kT), with that prefactor assumed, for a guest that is already at the start. It ignores the hop back, and so is no rate of diffusion. Neighbours lie within 0.45 Å of the sum of the two covalent radii. Charges and volumes are Bader's, and are null where the program warned of unstable basins at or beside the guest, and for Be, whose charges proved erratic. Moments are Hirshfeld's, and in a host that is otherwise no magnet a small one on the cell alone may be an artefact. atoms_near lists those within 3.6 Å of the guest, by their x, y and z from it in Å. band is at the one k-point, and gives each image's distance of the guest from its start in Å, and its energy in eV. Of the other bands, an unfinished one was usually stopped as too high, so its top is no saddle, and one to no well ends under 0.05 eV below its top. band's_warnings are the program's own codes. estimated_change_at_a_relaxed_volume_eV comes from the pressures and the bulk modulus, and isn't included in any value.", "lab_check": "This missed its check. In 16 cases in Pd–Cu–Si and Fe–Ni–B glasses, changes between guests in the main method's mean activation over the host's own atom were set against those in measured activation energies of diffusion (as tabulated by Faupel et al., Rev. Mod. Phys., 2003). They were off by a mean of 0.92 eV, or 105% of their measured size, and 20 of the 45 over 0.3 eV had the right sign. No barrier, binding, substitution energy or vacancy's energy was checked by itself.", "known_errors": "Sites differ, and one guest's barriers in one host scatter by a median 60% of their mean. A missed path leaves a barrier too high. Twice as many bowed paths from another seed moved 48 barriers by a mean of 0.000 eV (0.0% of their mean size). Going from the one k-point to the mesh moved 1309 barriers of voids and vacancies by a mean of 0.05 eV (5% of their mean size), and a 3×3×3 mesh then moved 16 voids' barriers by a mean of 0.02 eV (1% of their mean size). VASP's r²SCAN, on the same structures, differed from 23 barriers by a mean of 0.005 eV (0.5% of their mean size). The test of a top's order left 13 voids' barriers unchanged, 12 of them in metallic glasses. Three more, in trial cells of nitrides, gave no comparison, as the repeat found a lower start. No larger cell was tried.", "the_host": {"cells": "3 periodic cells with no surface, chosen from four or five for a low energy and no strong Bragg peak, though so small a cell can be partly ordered or demixed. Learned potentials quenched them from the melt (NEP89, under 1 GPa, at about 2 and 8 K/ps). The learned PET-MAD-S 1.6 annealed each briefly and kept whichever of 490 or more local disturbances, swaps of unlike atoms among them, lowered it, and r²SCAN relaxed it to about zero stress. Such a glass can still settle further, and a deposited film can be more porous, less pure or crystalline.", "atoms_in_a_cell": {"Pd": 80, "Si": 20}, "in_r²SCAN_without_spin": {"density_g_cm3": 10.2, "one_cell's_rough_bulk_modulus_GPa": 170, "states_at_the_Fermi_level_per_eV_and_atom": 0.42, "mean_Bader_charges_e": {"Pd": -0.27, "Si": 1.08}}}, "over_the_hops": {"on_Pd_sites": {"substitution_energy_eV": {"count": 4, "mean": {"r²SCAN": 0.45, "PBEsol": 0.22, "RPBE": 0.35}, "r²SCAN's_range": [-0.31, 1.19], "r²SCAN's_standard_error": 0.36, "methods'_agreement_beyond_0.05_eV": {"on_each_member's_sign": {"agree": 3, "disagree": 0, "too_close_to_tell": 1}, "on_each_pair's_order": {"agree": 6, "disagree": 0}}}, "binding_to_the_vacancy_eV": {"count": 3, "mean": {"r²SCAN": 0.29, "PBEsol": 0.26, "RPBE": 0.25}, "r²SCAN's_range": [0.18, 0.38], "r²SCAN's_standard_error": 0.06, "methods'_agreement_beyond_0.05_eV": {"on_each_member's_sign": {"agree": 3, "disagree": 0}, "on_each_pair's_order": {"agree": 1, "disagree": 0, "too_close_to_tell": 2}}}, "barrier_eV": {"count": 3, "mean": {"r²SCAN": 0.29, "PBEsol": 0.25, "RPBE": 0.25}, "r²SCAN's_range": [0.19, 0.34], "r²SCAN's_standard_error": 0.05, "methods'_agreement_beyond_0.05_eV": {"on_each_member's_sign": {"agree": 3, "disagree": 0}, "on_each_pair's_order": {"agree": 2, "disagree": 0, "too_close_to_tell": 1}}}, "activation_over_the_host's_own_atom_eV": {"count": 3, "mean": {"r²SCAN": -0.31, "PBEsol": -0.23, "RPBE": -0.3}, "r²SCAN's_range": [-0.48, -0.17], "r²SCAN's_standard_error": 0.09, "methods'_agreement_beyond_0.05_eV": {"on_each_member's_sign": {"agree": 2, "disagree": 0, "too_close_to_tell": 1}, "on_each_pair's_order": {"agree": 2, "disagree": 1}}}}}, "hops": [{"hop": 1, "cell": 1, "between_sites_of": "Pd", "doubts": ["Some of these results are doubtful; see the notes after them."], "barrier_eV": {"r²SCAN": 0.19, "PBEsol": 0.16, "RPBE": 0.16}, "end_over_start_eV": {"r²SCAN": 0.1, "PBEsol": 0.01, "RPBE": 0.05}, "substitution_energy_eV": {"r²SCAN": -0.31, "PBEsol": -0.52, "RPBE": -0.33}, "binding_to_the_vacancy_eV": {"r²SCAN": 0.18, "PBEsol": 0.18, "RPBE": 0.16}, "activation_over_the_host's_own_atom_eV": {"r²SCAN": -0.17, "PBEsol": -0.21, "RPBE": -0.17}, "barrier_of_the_host's_own_atom_eV": {"r²SCAN": 0.18, "PBEsol": 0.19, "RPBE": 0.17}, "vacancy's_formation_energy_with_no_guest_eV": {"PBEsol": 1.27, "RPBE": 0.98}, "log10_of_the_hop's_rate_per_s": {"100 °C": {"r²SCAN": 10.3, "PBEsol": 10.7, "RPBE": 10.8, "spread": 0.5}, "400 °C": {"r²SCAN": 11.7, "PBEsol": 11.9, "RPBE": 12.0, "spread": 0.3}}, "in_r²SCAN": {"with_no_vacancy": {"distance_from_the_site_Å": 0.2, "neighbours": {"Pd": {"count": 9, "shortest_Å": 2.65, "mean_Å": 2.8}}, "charge_e": 0.58, "volume_Å³": 18.1, "moment_μB": 0.0}, "at_the_start": {"neighbours": {"Pd": {"count": 8, "shortest_Å": 2.66, "mean_Å": 2.79}}, "charge_e": 0.55, "volume_Å³": 19.8, "moment_μB": 0.0, "atoms_near": "Pd 0.26 -2.02 1.70; Pd -0.01 2.09 -1.70; Pd -0.95 -2.43 -0.75; Pd -1.70 2.12 0.62; Pd 2.00 0.21 1.99; Pd -1.14 0.20 2.62; Pd 1.89 0.09 -2.16; Pd -0.98 -0.43 -2.74; Si 3.18 -0.07 -0.18; Pd 0.71 2.70 1.75; Pd 2.49 2.18 -0.27"}, "at_the_top": {"neighbours": {"Pd": {"count": 7, "shortest_Å": 2.65, "mean_Å": 2.76}, "Si": {"count": 1, "shortest_Å": 2.91, "mean_Å": 2.91}}, "charge_e": 0.57, "volume_Å³": 19.5, "moment_μB": 0.0, "atoms_near": "Pd 0.87 -1.87 1.66; Pd -0.42 -2.51 -0.76; Pd -1.27 2.24 0.64; Pd 0.58 2.08 -1.62; Pd -0.56 0.30 2.67; Pd -0.44 -0.40 -2.72; Si 2.84 -0.63 -0.05; Pd -1.96 -1.93 1.47; Pd 2.42 0.07 -2.27; Si -1.87 2.21 -1.73; Pd 1.20 2.68 1.72; Pd 2.64 0.27 2.20; Pd 3.06 1.84 -0.19"}, "moving_most_across_the_top": "the guest", "at_the_end": {"neighbours": {"Pd": {"count": 9, "shortest_Å": 2.56, "mean_Å": 2.85}}, "charge_e": 0.67, "volume_Å³": 19.0, "moment_μB": 0.0}, "jump_Å": 1.95, "neighbours_left_behind": 3, "other_atoms_that_moved_over_1_Å": ["Si 1.2"], "band": [[0.0, 0.0], [0.2, 0.14], [0.6, 0.17], [0.9, 0.1], [1.1, 0.03], [1.3, -0.05], [1.3, -0.04], [1.4, 0.1], [1.8, 0.11], [1.9, 0.02], [1.9, -0.05]], "band's_warnings": ["neb_end_point"], "moved_with_spin": false, "rise_in_the_cell's_pressure_from_start_to_top_GPa": -0.12, "estimated_change_at_a_relaxed_volume_eV": {"barrier": 0.0}}, "notes_on_the_results": {"doubts": ["At the start, a host atom lies over 1 Å from its place in the hop of the host's own atom."]}}, {"hop": 2, "cell": 1, "between_sites_of": "Pd", "barrier_eV": {"r²SCAN": 0.34, "PBEsol": 0.28, "RPBE": 0.31}, "end_over_start_eV": {"r²SCAN": 0.02, "PBEsol": 0.12, "RPBE": 0.04}, "substitution_energy_eV": {"r²SCAN": -0.01, "PBEsol": -0.24, "RPBE": -0.09}, "binding_to_the_vacancy_eV": {"r²SCAN": 0.3, "PBEsol": 0.22, "RPBE": 0.29}, "activation_over_the_host's_own_atom_eV": {"r²SCAN": -0.29, "PBEsol": -0.04, "RPBE": -0.29}, "barrier_of_the_host's_own_atom_eV": {"r²SCAN": 0.32, "PBEsol": 0.11, "RPBE": 0.32}, "vacancy's_formation_energy_with_no_guest_eV": {"r²SCAN": 1.43, "PBEsol": 1.51, "RPBE": 1.29}, "log10_of_the_hop's_rate_per_s": {"100 °C": {"r²SCAN": 8.3, "PBEsol": 9.0, "RPBE": 8.7, "spread": 0.7}, "400 °C": {"r²SCAN": 10.6, "PBEsol": 11.0, "RPBE": 10.8, "spread": 0.4}}, "in_r²SCAN": {"with_no_vacancy": {"distance_from_the_site_Å": 0.1, "neighbours": {"Pd": {"count": 10, "shortest_Å": 2.63, "mean_Å": 2.83}}, "charge_e": 0.57, "volume_Å³": 17.7, "moment_μB": 0.0}, "at_the_start": {"neighbours": {"Pd": {"count": 9, "shortest_Å": 2.61, "mean_Å": 2.86}}, "charge_e": 0.59, "volume_Å³": 19.5, "moment_μB": 0.0, "atoms_near": "Pd -0.27 -1.95 1.72; Pd -1.39 2.13 -0.81; Pd 2.59 0.69 0.33; Pd 1.58 -0.42 -2.19; Pd 0.80 0.44 2.58; Pd -2.27 -0.28 -1.87; Pd 2.25 -1.95 0.36; Si -0.25 1.11 -2.84; Pd 1.50 2.25 -1.61; Pd 1.11 2.76 1.07; Si 0.36 -3.24 -0.30; Pd -2.21 -2.48 -0.08; Pd -0.47 -2.32 -2.38"}, "at_the_top": {"neighbours": {"Pd": {"count": 7, "shortest_Å": 2.58, "mean_Å": 2.83}}, "charge_e": 0.58, "volume_Å³": 20.5, "moment_μB": 0.0, "atoms_near": "Pd 0.53 -2.10 1.40; Pd -0.84 2.13 -1.29; Pd 1.51 0.43 2.18; Pd -1.40 -2.31 -0.55; Pd -1.72 -0.25 -2.44; Pd -1.51 -0.31 2.59; Pd 3.09 0.63 -0.13; Pd 1.78 2.77 0.65; Si 0.21 2.40 2.36; Si -3.06 1.15 -0.82; Si 0.37 1.04 -3.19; Si 1.00 -3.19 -0.81; Pd 2.23 -0.41 -2.60; Pd 2.89 -1.96 -0.13"}, "moving_most_across_the_top": "the guest", "at_the_end": {"neighbours": {"Pd": {"count": 6, "shortest_Å": 2.61, "mean_Å": 2.72}}, "charge_e": 0.57, "volume_Å³": 20.5, "moment_μB": 0.0}, "jump_Å": 1.74, "neighbours_left_behind": 6, "other_atoms_that_moved_over_1_Å": [], "band": [[0.0, 0.0], [0.1, 0.02], [0.3, 0.08], [0.8, 0.25], [1.2, 0.16], [1.4, 0.04], [1.6, -0.01], [1.7, -0.05], [1.7, -0.08], [1.7, -0.09]], "moved_with_spin": false, "rise_in_the_cell's_pressure_from_start_to_top_GPa": -0.06, "estimated_change_at_a_relaxed_volume_eV": {"barrier": 0.0}}}, {"hop": 3, "cell": 2, "between_sites_of": "Pd", "no_barrier": "The guest hardly rests at its start, as its path rises by under 0.05 eV, on the band or in the single points.", "no_binding": "The pair falls from its start with hardly any barrier, so that is no resting place.", "substitution_energy_eV": {"r²SCAN": 0.94, "PBEsol": 0.7, "RPBE": 0.8}, "barrier_of_the_host's_own_atom_eV": {"r²SCAN": 0.32, "PBEsol": 0.37, "RPBE": 0.31}, "vacancy's_formation_energy_with_no_guest_eV": {"r²SCAN": 1.72, "PBEsol": 1.92, "RPBE": 1.55}, "in_r²SCAN": {"with_no_vacancy": {"distance_from_the_site_Å": 0.1, "neighbours": {"Pd": {"count": 10, "shortest_Å": 2.6, "mean_Å": 2.79}, "Si": {"count": 2, "shortest_Å": 2.82, "mean_Å": 2.88}}, "charge_e": 0.62, "volume_Å³": 16.4, "moment_μB": 0.0}, "at_the_start": {"neighbours": {"Pd": {"count": 9, "shortest_Å": 2.59, "mean_Å": 2.82}, "Si": {"count": 1, "shortest_Å": 2.75, "mean_Å": 2.75}}, "charge_e": 0.61, "volume_Å³": 18.2, "moment_μB": 0.0}}}, {"hop": 4, "cell": 3, "between_sites_of": "Pd", "doubts": ["Some of these results are doubtful; see the notes after them."], "barrier_eV": {"r²SCAN": 0.34, "PBEsol": 0.3, "RPBE": 0.29}, "end_over_start_eV": {"r²SCAN": -0.24, "PBEsol": -0.32, "RPBE": -0.28}, "binding_to_the_vacancy_eV": {"r²SCAN": 0.38, "PBEsol": 0.39, "RPBE": 0.29}, "activation_over_the_host's_own_atom_eV": {"r²SCAN": -0.48, "PBEsol": -0.45, "RPBE": -0.45}, "barrier_of_the_host's_own_atom_eV": {"r²SCAN": 0.45, "PBEsol": 0.36, "RPBE": 0.44}, "vacancy's_formation_energy_with_no_guest_eV": {"r²SCAN": 1.2, "PBEsol": 1.44, "RPBE": 1.07}, "log10_of_the_hop's_rate_per_s": {"100 °C": {"r²SCAN": 8.3, "PBEsol": 8.8, "RPBE": 9.0, "spread": 0.7}, "400 °C": {"r²SCAN": 10.6, "PBEsol": 10.9, "RPBE": 11.0, "spread": 0.4}}, "in_r²SCAN": {"with_no_vacancy": {"distance_from_the_site_Å": 0.3, "neighbours": {"Pd": {"count": 9, "shortest_Å": 2.64, "mean_Å": 2.84}, "Si": {"count": 2, "shortest_Å": 2.85, "mean_Å": 2.88}}, "charge_e": 0.49, "volume_Å³": 18.2, "moment_μB": 0.0}, "at_the_start": {"neighbours": {"Pd": {"count": 7, "shortest_Å": 2.65, "mean_Å": 2.8}, "Si": {"count": 1, "shortest_Å": 2.88, "mean_Å": 2.88}}, "charge_e": 0.46, "volume_Å³": 20.2, "moment_μB": 0.0, "atoms_near": "Pd -0.07 -1.23 2.34; Pd 0.17 2.58 -0.61; Pd 2.40 0.69 -0.98; Pd 0.56 -1.05 -2.45; Si -2.32 -0.50 1.63; Pd -2.17 -0.95 -1.69; Pd -0.37 2.12 2.05; Pd 2.25 0.91 1.77; Si -0.87 0.90 -2.88; Pd -2.53 1.81 -0.88; Si 2.24 -1.54 1.96; Pd 2.49 -2.20 -0.47"}, "at_the_top": {"neighbours": {"Pd": {"count": 7, "shortest_Å": 2.59, "mean_Å": 2.8}}, "charge_e": 0.55, "volume_Å³": 19.8, "moment_μB": 0.0, "atoms_near": "Pd -0.18 0.01 2.59; Pd 0.36 0.13 -2.59; Pd 0.45 -2.38 1.24; Pd 2.54 -1.11 -0.39; Pd -2.29 0.14 -1.60; Pd 2.14 1.71 -0.78; Si 2.16 -0.43 2.16; Si -2.38 0.69 1.89; Pd 0.63 -2.61 -1.75; Si -0.95 2.20 -2.18; Pd -2.34 -1.70 1.73; Pd -2.14 -2.62 -0.86; Pd 2.10 1.99 1.97"}, "moving_most_across_the_top": "the guest", "at_the_end": {"neighbours": {"Pd": {"count": 8, "shortest_Å": 2.67, "mean_Å": 2.75}}, "charge_e": 0.62, "volume_Å³": 18.8, "moment_μB": 0.0}, "jump_Å": 2.37, "neighbours_left_behind": 5, "other_atoms_that_moved_over_1_Å": ["Si 1.1"], "band": [[0.0, 0.0], [0.2, 0.11], [1.1, 0.28], [1.8, 0.07], [2.1, -0.05], [2.2, -0.16], [2.4, -0.2]], "moved_with_spin": false, "rise_in_the_cell's_pressure_from_start_to_top_GPa": -0.03, "estimated_change_at_a_relaxed_volume_eV": {"barrier": 0.0}}, "notes_on_the_results": {"doubts": ["At the start, a host atom lies over 1 Å from its place in the hop of the host's own atom.", "At the end, a host atom lies over 1 Å from its place in the hop of the host's own atom."]}}], "run_times": ["r²SCAN relaxations and elastic bands in our DFT code, for a hop into a vacancy, 4 runs (99 atoms): 26 to 36 s each on one H200.", "searches for lower electronic states, and single points in r²SCAN, PBEsol and RPBE, in our DFT code, 4 runs (99 atoms): 2,471 to 2,570 s each on 16 vCPUs (AMD EPYC, Intel Xeon).", "a search for paths on the learned potential PET-MAD-S 1.6, 4 runs (99 atoms): 120 to 821 s each on 4 vCPUs (AMD EPYC).", "r²SCAN relaxations and elastic bands in our DFT code, for a hop into a vacancy, 4 runs (99 atoms): 30 to 62 s each on one H100.", "searches for lower electronic states, and single points in r²SCAN, PBEsol and RPBE, in our DFT code, 9 runs (99 to 100 atoms): 31 to 95 s each on one H100.", "r²SCAN relaxations in our DFT code, of a guest on the host's site, 4 runs (100 atoms): 190 to 228 s each on 8 vCPUs (AMD EPYC 9755).", "r²SCAN relaxation of an element's crystal in our DFT code, 2 runs (1 to 2 atoms): 9 to 18 s each on 8 vCPUs (AMD EPYC).", "PBEsol relaxation of an element's crystal in our DFT code, 2 runs (1 to 2 atoms): 9 to 12 s each on 8 vCPUs (AMD EPYC).", "RPBE relaxation of an element's crystal in our DFT code, 2 runs (1 to 2 atoms): 8 to 16 s each on 8 vCPUs (AMD EPYC).", "searches for lower electronic states, and single points in r²SCAN, PBEsol and RPBE, in our DFT code, 2 runs (100 atoms): 31 to 34 s each on one H200."]}